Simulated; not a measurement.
{"formula": "AgZnGaS3", "space_group": "Cm", "property": "spin–orbit splittings at the band edges", "method": {"name": "r²SCAN with spin–orbit coupling", "program": "dft", "known_error": "In our tests on 11 semiconductors with no atom heavier than tellurium, r²SCAN's split-off energies were typically 5% under the measured ones (in Carrier and Wei, arXiv:cond-mat/0403409), while its gaps are usually too narrow, and its spin splittings have had only one test against measurement (Sakano et al., arXiv:1205.3005)."}, "notes": ["The bands, and so the gap, were made self-consistent with spin–orbit coupling, with no atom moved.", "Coordinates of k are in the reciprocal axes of the conventional cell.", "The remaining notes are on the crystal's structure and ground state.", "r²SCAN puts Cu's and Ag's filled d levels too high, so such a compound's gap is typically 0.6 to 1.1 eV too narrow, and can close."], "structure": {"cell": {"a": 12.932, "b": 3.798, "c": 5.665, "beta": 115.84}, "sites": [["Ag", "2a", 0, 0, 0], ["Zn", "2a", 0.3327, 0, 0.3152], ["Ga", "2a", 0.6637, 0, 0.6639], ["S", "2a", 0.1777, 0, 0.4373], ["S", "2a", 0.4986, 0, 0.6977], ["S", "2a", 0.8182, 0, 0.0657]], "relaxed_in": "r²SCAN", "starting_structure": "a calculated one, made by putting other elements into a structure from the Materials Project or the Crystallography Open Database and relaxing it with the learned potential PET-OMat"}, "values": {"r²SCAN_gap_without_the_coupling_eV": 1.27, "r²SCAN_gap_with_the_coupling_eV": 1.27, "valence_top_at": "near k = (0.98, 0, 0)", "conduction_bottom_at": "Γ", "valence_spin_splitting_meV": 0, "valence_spin_splitting_coefficient_α_eV_Å": 0.14, "conduction_spin_splitting_meV": 0, "conduction_spin_splitting_coefficient_α_eV_Å": "under 0.05"}, "ground_state": {"method": "r²SCAN", "program": "dft", "energy_above_hull_meV_per_atom": 22, "magnetic_order": "none"}, "notes_on_the_results": {"notes": ["Without the coupling, neither edge is a threefold level that lies clear of the other bands, so no split-off energy is given.", "Spins at the valence edge: the band's two branches lie within 1 meV of each other. Near the zone-boundary point k = (1, 0, 0) they part by 2αk, with a linear coefficient α of 0.14 eV Å along [0 1 0] and next to nothing across it. The spins keep mostly to one axis, roughly along [1 0 1]. Their component along it makes up 100% of their squared length, with each direction of k weighted by its splitting squared.", "Spins at the conduction edge: the band's two branches lie within 1 meV of each other. Near Γ they have no splitting that is linear in k, or one with a coefficient under 0.05 eV Å."]}, "run_times": {"this_property": ["r²SCAN+SOC single point with band energies (6 atoms, 64 k-points, with a search for the band edges): 47 s on 16 vCPUs (AMD EPYC)."]}}